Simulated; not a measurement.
{"material": "amorphous Ge₂₃In₁₂Se₆₅", "nominal_atomic_percent": {"Ge": 23.0, "In": 12.0, "Se": 65.0}, "how_its_cells_were_made": "A learned potential (a NEP) cooled 6 melts of about 100 atoms (starting temperature 1200 K) at 0.7 K/ps, under 0.3 GPa, and another, PET-MAD, annealed them. VASP, in r²SCAN+rVV10 without spin, then relaxed each glass's atoms and volume at 0 K. The melts were cooled under a load, which was chosen to bring six trial glasses near their measured densities. So fast a quench leaves more disorder than a real glass has, and the composition may really crystallise or unmix.", "cell": "Number 5 of 6. One cell's values scatter about the glass's.", "atoms_in_the_cell": {"Ge": 23, "In": 12, "Se": 65}, "structure": {"method": "A learned potential's quench, last relaxed in r²SCAN+rVV10 by our DFT code.", "cubic_cell_side_angstrom": 14.351, "positions_angstrom": {"Ge": [[7.52, 5.87, 6.34], [2.79, 13.65, 3.77], [0.65, 8.26, 1.06], [7.1, 9.57, 1.83], [3.2, 4.67, 12.07], [5.35, 1.41, 5.41], [1.26, 9.85, 7.13], [3.55, 10.71, 1.71], [10.49, 4.05, 5.91], [13.42, 0.2, 10.08], [7.89, 2.47, 7.74], [13.38, 5.15, 1.34], [0.63, 0.83, 7.51], [5.17, 2.3, 12.65], [8.75, 9.23, 12.92], [12.1, 6.96, 12.8], [3.97, 12.71, 12.9], [4.4, 7.7, 7.07], [8.43, 2.09, 0.1], [7.7, 9.33, 7.63], [13.76, 8.53, 9.81], [13.03, 9.78, 4.28], [11.67, 11.08, 7.29]], "In": [[11.18, 1.95, 2.53], [5.67, 6.07, 10.27], [12.14, 0.48, 13.4], [13.74, 3.93, 5.07], [10.98, 8.33, 1.58], [2.64, 2.64, 3.53], [9.47, 10.54, 4.29], [2.76, 3.98, 6.93], [9.1, 13.16, 0.45], [8.07, 12.61, 6.9], [14.18, 3.17, 11.93], [2.09, 10.98, 10.9]], "Se": [[4.6, 3.4, 10.56], [4.64, 10.94, 11.54], [7.85, 11.71, 2.44], [2.32, 9.56, 0.01], [1.66, 12.96, 12.6], [5.69, 6.89, 5.25], [3.08, 9.14, 5.73], [9.68, 3.64, 1.37], [8.64, 8.17, 2.99], [4.97, 9.16, 2.82], [7.74, 1.31, 5.68], [6.98, 10.42, 5.68], [11.52, 13.91, 1.54], [0.24, 3.2, 7.53], [1.92, 4.9, 4.59], [4.92, 13.49, 4.76], [0.42, 8.34, 3.45], [9.97, 3.5, 8.14], [8.17, 6.14, 11.02], [8.67, 4.8, 4.58], [5.18, 3.02, 3.75], [9.58, 0.76, 12.8], [4.8, 12.48, 0.79], [12.18, 5.64, 6.21], [7.35, 0.51, 1.41], [12.37, 4.7, 13.54], [13.07, 8.82, 14.01], [14.11, 11.3, 5.8], [0.18, 7.81, 7.66], [9.13, 10.86, 8.69], [6.25, 13.64, 8.43], [6.65, 9.01, 13.94], [1.24, 8.56, 11.26], [1.17, 5.07, 11.0], [1.48, 0.46, 9.73], [12.69, 12.98, 11.65], [4.07, 1.79, 7.37], [12.55, 10.46, 9.6], [2.32, 0.66, 1.92], [11.4, 1.99, 5.13], [9.01, 7.37, 7.43], [11.88, 6.19, 2.76], [3.34, 6.08, 8.47], [8.65, 8.41, 10.67], [11.31, 8.96, 5.73], [7.05, 3.6, 13.26], [5.52, 0.03, 12.08], [9.87, 7.2, 13.79], [14.35, 1.67, 13.94], [4.29, 6.69, 12.43], [6.37, 4.34, 7.74], [10.06, 12.88, 5.3], [12.87, 14.1, 7.79], [5.67, 8.7, 8.86], [1.18, 0.63, 5.1], [12.25, 6.72, 10.47], [12.31, 2.25, 10.46], [10.02, 11.17, 13.21], [3.24, 3.05, 13.84], [11.8, 10.7, 2.48], [1.98, 11.47, 3.36], [1.93, 11.67, 8.4], [13.73, 3.09, 2.49], [1.21, 5.98, 0.84], [7.64, 0.86, 9.47]]}}, "density": {"method": "The volume that VASP's r²SCAN+rVV10 gave after the learned potential's quench.", "known_error": "It was about 4% under the measured density in 32 chalcogenide glasses and films.", "g_per_cm3": 4.6}, "thermal_conductivity": {"method": "Calculated by the harmonic theory of Allen and Feldman, in r²SCAN+rVV10 without spin, by our plane-wave PAW DFT code. That relaxed the cell's atoms again at its volume, to 0.003 eV/Å, and found its force constants by perturbation theory, at 300 eV and Γ. They were interpolated to 4×4×4 wavevectors, with the long-ranged forces of the Born charges. A mode's diffusivity sums its couplings to the others by the heat flux, and we gave that sum's delta function a Gaussian's standard deviation of 0.41 meV, which is four spacings of the lower half of the modes. The modes have Bose–Einstein statistics, and the structure is frozen at every temperature. Anharmonicity, the long free paths of sound waves, any electrons' heat and a film's interfaces are left out.", "known_error": "It usually reads low, and it failed its check on changes. For about 35 chalcogenide glasses and films at room temperature, it gave a median of about 0.75 of the measured value, and 0.6 to 1.15 for eight in ten. Most bulk selenides read about 0.7, as did Ge₂Sb₂Te₅, the best-measured film, while one laboratory's films and two Te-rich glasses mostly read high. It followed the changes among bulk Ge–Ga–Se glasses, but among like tellurides it did worse than assuming none. Other temperatures are unchecked, and many such glasses soften or crystallise below 600 K.", "at_300_k_w_per_m_k": 0.163, "along_x_y_and_z_at_300_k_w_per_m_k": [0.178, 0.156, 0.155], "by_temperature_w_per_m_k": {"100 K": 0.144, "150 K": 0.155, "200 K": 0.159, "250 K": 0.162, "300 K": 0.163, "400 K": 0.164, "500 K": 0.165, "600 K": 0.165}}, "dielectric_response": {"method": "Perturbation theory in r²SCAN+rVV10 by our DFT code, on one shifted k-point, with the ions' part from the harmonic modes at Γ. One soft mode can dominate that part in a cell.", "known_error": "These weren't checked against measurements, and defect levels in a quenched cell's gap can inflate them. In 99 chalcogenide cells the electronic constant was a median 6% above that of a method in VASP, and the static one 9%.", "electronic_dielectric_constant": 7.08, "static_dielectric_constant": 12.1, "mean_born_charges_e": {"Ge": 2.58, "In": 2.84, "Se": -1.44}}, "run_times": ["r²SCAN+rVV10 relaxation, perturbation theory with a field and Allen–Feldman sums in our DFT code (100 atoms): 1,003 s on 16 vCPUs (AMD EPYC)."]}